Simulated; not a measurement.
{"formula": "Ta2Co2Au", "space_group": "P4/mbm", "property": "plasma frequency and Fermi velocity", "method": {"name": "r²SCAN", "program": "The DFT code and BoltzTraP2 26.3.1", "known_error": "In our tests on 28 metals, its plasma frequencies missed the measured ones by 13% in the median and were mostly too high, most of all in the magnets Fe and FeSn, at 1.7 and 2.6 times the measured."}, "notes": ["BoltzTraP2 interpolated the bands from 1639 irreducible k-points. The sums over the Fermi surface are at 300 K, without spin–orbit coupling. The plasma frequency is Drude's, unscreened. All electrons are taken to have one mean free path λ, which isn't calculated. Correlations that make electrons heavier are left out.", "These are the figures of the magnetic order that is given, and can change much with that order.", "The remaining notes are on the crystal's structure and ground state.", "r²SCAN puts the magnetic metals Cr, Fe and Co too low in energy beside many of their compounds, so one that has been made can seem unstable, most of all where that element is among its competing phases.", "r²SCAN can give a metal moments that are too large, or that the real one lacks, and can choose the wrong order."], "values": {"plasma_frequency_eV": 3.05, "rms_fermi_velocity_1e5_m_per_s": 2.98, "resistivity_times_mean_free_path_1e-16_ohm_m2": 17.4, "lowest_plasma_frequency_eV": 2.57, "highest_plasma_frequency_eV": 3.85, "resistivity_times_mean_free_path_along_best_axis_1e-16_ohm_m2": 12.5, "resistivity_times_mean_free_path_along_worst_axis_1e-16_ohm_m2": 21.6}, "structure": {"cell": {"a": 6.954, "c": 3.022}, "sites": [["Ta", "4g", 0.1667, 0.6667, 0], ["Co", "4h", 0.3697, 0.8697, 0.5], ["Au", "2b", 0, 0, 0.5]], "relaxed_in": "r²SCAN", "starting_structure": "a calculated one from the Open Quantum Materials Database"}, "ground_state": {"method": "r²SCAN", "program": "dft", "energy_above_hull_meV_per_atom": 31, "magnetic_order": "antiferromagnetic"}, "notes_on_the_results": {"notes": ["The plasma frequency is 2.57 eV in the ab plane and 3.85 along c, with a root mean square of 3.05. On their own k-mesh, these sums have 0.59 states per eV and atom at the Fermi level.", "The resistivity times λ is 21.6 × 10⁻¹⁶ Ω m² in the ab plane and 12.5 along c, with a harmonic mean of 17.4."]}, "run_times": {"this_property": ["r²SCAN single point with band energies, 9 runs (10 atoms, 550 k-points, spin-polarised): from 19 s (bands at 99 k-points) to 42 s (bands at 320 k-points) on 16 vCPUs (AMD EPYC), summing to 4.6 min.", "BoltzTraP2, band interpolation and Boltzmann transport, 4 runs (10 atoms, 12 bands): from 4 s (99 irreducible k-points) to 16 s (1,639 irreducible k-points) on 4 vCPUs (Intel Xeon), summing to 30 s.", "Together these used 75 vCPU-minutes."]}}